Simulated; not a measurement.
{"formula": "Ca3SeO6", "space_group": "R-3", "property": "Seebeck coefficient against doping and temperature", "of": {"carriers": "holes"}, "method": {"name": "Boltzmann equation at a constant relaxation time, on HSE06's bands with spin–orbit coupling, as our own script fitted them to its levels and r²SCAN's", "program": "The DFT code and BoltzTraP2 26.3.1", "known_error": "In our only tests with gaps over 1 eV in r²SCAN, on three oxides and TiCoSb, whose gaps reach 2.2 eV, it fell short of all 14 measured coefficients, typically by a third."}, "notes": ["BoltzTraP2 interpolated the bands from 102 k-points that symmetry leaves distinct, and misses further points near the edges by about 3 meV.", "Each mass is that of one parabolic band with as many holes and the same conductivity or Seebeck coefficient.", "The values without an axis are for grains of all orientations side by side.", "While one sign of carrier conducts, the coefficient depends on how the relaxation time changes with energy, and not on its length. The second set of values has scattering in proportion to the density of states, which in doped crystals missed measurements by more, nearly always falling short, and sometimes had the wrong sign.", "Doping only moves the Fermi level in the static crystal's bands, which is crude at 10²¹ per cm³. Phonon drag and polarons are left out, and whether the crystal can be so doped or so heated isn't calculated.", "The remaining notes are on the crystal's structure and ground state.", "The gap in r²SCAN is typically 20 to 30% too narrow, by our tests."], "caution": "Some of these results are doubtful; see the notes after them.", "structure": {"cell": {"a": 9.181, "c": 10.778}, "sites": [["Ca", "18f", 0.0391, 0.2689, 0.2072], ["Se", "3a", 0, 0, 0], ["Se", "3b", 0, 0, 0.5], ["O", "18f", 0.026, 0.1716, 0.9016], ["O", "18f", 0.0264, 0.1768, 0.4063]], "relaxed_in": "r²SCAN", "starting_structure": "a calculated one from the Alexandria database"}, "values": {"net_doping_per_cm3": [1e+18, 1e+19, 1e+20, 1e+21], "seebeck_coefficient_microvolt_per_K": {"300 K": [750, 552, 354, 161], "600 K": [818, 620, 422, 225], "900 K": [852, 654, 456, 258]}, "seebeck_coefficient_with_scattering_by_density_of_states_microvolt_per_K": {"300 K": [716, 518, 321, 135], "600 K": [792, 593, 395, 200], "900 K": [832, 633, 435, 238]}, "seebeck_coefficient_by_axis_microvolt_per_K": {"a": {"300 K": [750, 552, 354, 161], "600 K": [818, 619, 421, 224], "900 K": [852, 653, 455, 257]}, "c": {"300 K": [750, 552, 354, 163], "600 K": [820, 622, 424, 228], "900 K": [854, 656, 457, 259]}}, "conductivity_over_relaxation_time_1e18_per_ohm_m_s": {"300 K": [0.0067, 0.067, 0.66, 5.9], "600 K": [0.0048, 0.048, 0.47, 4.5], "900 K": [0.0037, 0.037, 0.37, 3.5]}, "conductivity_over_relaxation_time_by_axis_1e18_per_ohm_m_s": {"a": {"300 K": [0.0075, 0.075, 0.74, 6.6], "600 K": [0.0053, 0.053, 0.53, 5.0], "900 K": [0.0041, 0.041, 0.41, 3.9]}, "c": {"300 K": [0.0051, 0.051, 0.5, 4.5], "600 K": [0.0037, 0.037, 0.37, 3.5], "900 K": [0.0029, 0.029, 0.29, 2.8]}}, "fermi_level_below_the_valence_band_top_eV": {"300 K": [-0.17, -0.11, -0.05, 0.02], "600 K": [-0.4, -0.28, -0.16, -0.03], "900 K": [-0.64, -0.46, -0.28, -0.09]}, "conductivity_mass_in_electron_masses": {"300 K": [4.2, 4.2, 4.3, 4.8], "600 K": [5.9, 5.9, 5.9, 6.3], "900 K": [7.6, 7.6, 7.6, 8.0]}, "seebeck_mass_in_electron_masses": {"300 K": [7.3, 7.3, 7.3, 6.8], "600 K": [6.2, 6.2, 6.2, 6.0], "900 K": [5.4, 5.4, 5.3, 5.2]}, "highest_power_factor_over_relaxation_time_1e10_W_per_m_K2_s": {"300 K": 16, "600 K": 23, "900 K": 23}, "doping_at_that_power_factor_per_cm3": {"300 K": 8e+20, "600 K": 1e+21, "900 K": 1e+21}, "seebeck_coefficient_at_that_power_factor_microvolt_per_K": {"300 K": 180, "600 K": 225, "900 K": 258}, "gap_of_these_bands_eV": 4.23}, "ground_state": {"method": "r²SCAN", "program": "dft", "energy_above_hull_meV_per_atom": 28, "magnetic_order": "none"}, "notes_on_the_results": {"notes": ["The bands are r²SCAN's, corrected by a fit to HSE06's own levels at 36 k-points. Near the edges the fit misses a point that is left out of it by about 1 meV, on average.", "The bands have a gap of 4.23 eV, against a gap of 2.99 eV in r²SCAN with spin–orbit coupling.", "Within 0.3 eV of their top, the valence bands have maxima at the zone-boundary point k = (0.5, 0.5, 0) (3 valleys), at the zone-boundary point k = (0, 1, 0.5) (one valley, shared by 2 bands, 0.09 eV lower), at the zone-boundary point k = (0, 1, 0.5) (one valley, 0.20 eV lower) and at the zone-boundary point k = (0, 1, 0.5) (one valley, 0.21 eV lower). Here k is in the reciprocal axes of the conventional cell. Valleys with a barrier of under 15 meV between them count as one.", "The highest power factor is sought among the dopings of 10¹⁷ to 10²¹ per cm³ that give the coefficient the carriers' own sign, and leave the Fermi level within 0.5 eV of the gap. At 600 and 900 K it is still rising at one of those limits.", "The remaining notes are on the crystal's structure and ground state.", "Another structure of this formula, one built by analogy with a form of Ca₃TeO₆, in space group P2_1/c, lies 18 meV per atom below the crystal."]}, "run_times": {"this_property": ["r²SCAN+SOC single point with band energies, 5 runs (20 atoms, 54 k-points): from 9 s (bands at 12 k-points) to 32 s (bands at 49 k-points) on 16 vCPUs, summing to 1.7 min.", "Gaussian-process model of a hybrid's correction to the bands, 3 runs: 1 to 2 s each on 4 vCPUs (AMD EPYC), summing to 5 s.", "HSE06+SOC single point with band energies, 4 runs (20 atoms, 3×3×3 k-mesh, light settings): from 67 s to 4.2 min (both of those: bands at 9 k-points) on 32 vCPUs, summing to 9.4 min.", "BoltzTraP2, band interpolation and Boltzmann transport (20 atoms, 14 bands, 102 irreducible k-points): 5 s on 4 vCPUs (AMD EPYC).", "BoltzTraP2, band interpolation and search for valleys (20 atoms, 14 bands, 102 irreducible k-points): 2 s on 4 vCPUs (AMD EPYC).", "Together these used 5.5 vCPU-hours."]}}